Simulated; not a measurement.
{"film": "amorphous Na₂Si₂O₅", "guest": "W", "charge": "0", "method": "Plane-wave PAW DFT in our DFT code, at Γ, in fixed periodic cells with one added atom of the guest. Many starts were proposed by a learned potential, and r²SCAN found every structure here, with a cutoff of 330 eV, coarse grids and a held total spin. Energies are single points at those structures, with a free spin and the program's search for lower electronic states, in r²SCAN, r²SCAN+rVV10 and PBEsol at 570 eV, and in HSE06 and DD-PBE0 at 510 eV. (The cutoffs are smooth, and the program's warnings quote their upper ends, 10% higher.) Another method may prefer another site, spin or path than r²SCAN's. DD-PBE0 is PBE0 with 1/ε∞ of exact exchange, here 0.44. A full shell with a wide gap was tested for a magnetic state only in r²SCAN. There is no spin–orbit coupling, and no thermal or zero-point term. A cell's highest filled and lowest empty Kohn–Sham levels are given where they lie at the guest, shifted for its images, which can put them outside the gap.", "cells": "The film is modelled by 6 periodic cells, with no surface, which were chosen from 8 for a low energy, a wide gap and few dangling bonds. First the learned potential PET-MAD-S 1.6 quenched them from the melt at a median rate of about 70 K/ps, with springs to keep hot anions from pairing. r²SCAN, in an earlier build of our DFT code, then aged each by keeping whichever of over 100 local disturbances lowered it, and r²SCAN+rVV10 relaxed it to zero stress. This record uses 2 of them.", "check_against_measurements": "This film and charge haven't been checked. In the method's main check, which it missed, singly charged ions' barriers in SiO₂ and As₂Se₃ were about a quarter too low. Six looser comparisons were from 56% too low to 31% too high, and four disputed or doubtful measurements were missed by factors of 2 to 9.", "known_errors": "Cells' barriers scatter by a median 21% of their mean. A missed chain leaves a barrier too high, and a missed site too low. Searched twice as hard from another seed, 11 barriers under 2.8 eV moved by a mean of 7% (37% at worst). Higher ones are usually too high: 11 moved by a mean of 12% (39% at worst), mostly downwards. The RPA, at r²SCAN's structures, differed from 113 full shells' barriers by a mean of 4%, and VASP's r²SCAN from 14 barriers by 1%. In cells four times as large, 9 barriers at charge +1 moved by a mean of 1.4%, and 3 other saddles weren't found again. Real films have rarer and deeper traps, and other defects, than a few small cells do.", "film_alone": {"atoms_in_a_cell": {"Na": 24, "O": 60, "Si": 24}, "density_g_per_cm3": 2.49, "r²SCAN_permittivity_at_Γ_as_a_median_of_three_cells": {"static": 5.92, "optical": 2.27}, "gap_at_Γ_eV": {"r²SCAN": 4.28, "r²SCAN+rVV10": 4.16, "PBEsol": 3.69, "HSE06": 5.36, "DD-PBE0": 8.0}}, "definitions": "A cell's barrier is the highest top on the lowest chain of hops found that takes the guest from its lowest site to a site at least 10 Å away, and counts from the lowest site. The search, in r²SCAN, pulled the guest from the low sites in many directions, ran elastic bands between some of them, converged the saddles that mattered, and relaxed to both sides of each. The other methods were run only at the first site and r²SCAN's one or two highest tops, so they can miss their own highest. It's that atom's own barrier, with no field and no other defect. The charge is the whole cell's, and the barrier has no correction for its images. The film's strain energy is that of its atoms as they stand, with the guest taken away, over the untouched film. Its lasting change compares the last site with the first, each emptied and relaxed. Two of the film's atoms count as bonded up to 0.33 Å over their covalent radii's sum, unless both are Si, Ge, B or P and they share two or more N, O or C neighbours. A bond is listed as broken or made only if their distance also changes by over 0.5 Å, and a metal's contacts with metals, Si or Ge aren't listed.", "this_charge's_mean_energy_over_the_stablest_at_mid-gap_eV": {"HSE06": 1.74}, "mean_barrier_eV": {"r²SCAN+rVV10": 6.64, "PBEsol": 6.3, "HSE06": 6.86, "DD-PBE0": 7.0}, "methods_spread_percent_of_r²SCAN's": 10, "methods_agree_on_the_cells'_order": true, "rates": {"about": "log₁₀ of the rate a second of such a move, from each method's mean barrier, with an assumed prefactor of 10¹³ a second, no field, and the film and the charge unchanged. An error of 0.2 eV is 1.5 powers of ten at 400 °C.", "100 °C": {"r²SCAN": -77.8, "r²SCAN+rVV10": -76.7, "PBEsol": -72.1, "HSE06": -79.7, "DD-PBE0": -81.5, "r²SCAN's_slowest_and_fastest_cells": [-83.1, -72.4]}, "400 °C": {"r²SCAN": -37.3, "r²SCAN+rVV10": -36.7, "PBEsol": -34.2, "HSE06": -38.4, "DD-PBE0": -39.4, "r²SCAN's_slowest_and_fastest_cells": [-40.3, -34.3]}}, "by_cell": {"cell 1": {"search": "210 pulls (57 of them drawing together atoms of the film that had lost a bond) and 6 bands met 201 sites and 6 converged saddles, in 14,881 force calls, of which the last 7,602 gained little or nothing.", "barrier_eV": {"r²SCAN+rVV10": 7.04, "PBEsol": 6.91, "HSE06": 7.33, "DD-PBE0": 7.41}, "r²SCAN": {"lowest_site": {"film's_bonds_changed": {"broken": {"Na–O": 14, "Si–O": 2}, "made": {"Na–O": 12}}, "neighbours_Å": "O 1.75, O 1.97, O 2.32, Si 2.47, Si 2.55", "guest's_Bader_charge_e": 1.33, "cell's_moment_μB": 0, "highest_filled_level": {"over_the_film's_valence_edge_eV": 2.39, "share_on_the_guest": 0.63}, "lowest_empty_level": {"over_the_film's_valence_edge_eV": 4.48, "share_on_the_guest": 0.3}, "film's_strain_energy_eV": 11.04, "atoms_within_3.6_Å_of_the_guest_xyz": "O -0.94 -0.65 -1.33; O 1.73 0.49 0.81; O 0.60 -2.12 0.74; Si -1.75 0.35 1.70; Si 0.39 2.14 -1.33; Na -1.43 -2.74 -0.46; Si 2.19 2.10 0.76; Na -2.59 1.15 -1.62; O -0.93 0.62 3.06; O 2.00 2.51 -0.87; O 0.55 1.69 -2.97; O -2.81 -0.94 1.82; Na 1.47 0.22 3.26"}, "highest_top": {"distance_from_the_lowest_site_Å": 2.5, "film's_bonds_changed_since_then": {"broken": {"Na–O": 9}, "made": {"Na–O": 16}}, "neighbours_Å": "O 1.70, O 1.97, O 2.13, Na 2.55, O 2.70, Si 3.18", "guest's_Bader_charge_e": 1.58, "cell's_moment_μB": 0.0, "guest's_Hirshfeld_moment_μB": 0.12, "lowest_empty_level": {"over_the_film's_valence_edge_eV": 3.76, "share_on_the_guest": 0.43}, "film's_strain_energy_eV": 14.22, "atoms_within_3.6_Å_of_the_guest_xyz": "O -1.68 -0.19 -0.19; O -0.04 -0.84 1.78; O 1.99 -0.34 -0.68; Na -0.04 -2.51 0.43; O 0.78 1.10 -2.33; Si 1.85 -0.09 -2.28; O -1.31 -0.72 -2.68; Si -0.44 3.13 -0.32; Na -2.72 -0.50 1.75; O -0.26 -3.02 -1.66; Si -0.32 -1.99 -2.83; O 1.19 -1.34 -3.08; Si -0.07 -1.28 3.32"}, "hops": [{"top_is": "the highest point of a pull or a band, as no saddle converged", "neighbours_at_the_top_Å": "O 1.70, O 1.97, O 2.13, Na 2.55, O 2.70, Si 3.18", "next_site_eV": 3.95, "neighbours_there_Å": "O 1.72, O 2.05, O 2.08, O 2.28, Si 2.50", "guest_moves_Å": 2.4, "film's_largest_move_Å": 2.6, "lesser_sites_passed": 2}, {"top_eV": 5.59, "neighbours_at_the_top_Å": "O 1.73, O 2.02, O 2.11, O 2.28, Si 3.21", "next_site_eV": 4.15, "neighbours_there_Å": "O 1.75, O 2.02, O 2.03, O 2.21, Si 2.53, Na 3.10", "guest_moves_Å": 1.0, "film's_largest_move_Å": 2.1}, {"top_eV": 6.95, "top_is": "the highest point of a pull or a band, as no saddle converged", "neighbours_at_the_top_Å": "O 1.73, O 1.98, O 2.35, Si 2.43, O 2.64", "next_site_eV": 4.06, "neighbours_there_Å": "O 1.75, O 1.97, O 2.10, O 2.54", "guest_moves_Å": 1.9, "film's_largest_move_Å": 1.8}, {"top_eV": 6.66, "top_is": "the highest point of a pull or a band, as no saddle converged", "neighbours_at_the_top_Å": "O 1.70, O 2.10, O 2.31, O 2.43, Si 2.50", "next_site_eV": 2.86, "neighbours_there_Å": "O 1.75, O 2.07, O 2.15, O 2.20, Si 2.40, O 2.51", "guest_moves_Å": 1.3, "film's_largest_move_Å": 2.4}, {"top_eV": 5.56, "neighbours_at_the_top_Å": "O 1.71, O 2.05, O 2.17, O 2.27, O 2.60, Na 3.04", "next_site_eV": 3.12, "neighbours_there_Å": "O 1.75, O 1.90, O 1.99, Si 2.61, Na 2.77, Na 3.25", "guest_moves_Å": 4.8, "film's_largest_move_Å": 5.2, "lesser_sites_passed": 5}, {"top_eV": 6.01, "neighbours_at_the_top_Å": "O 1.74, O 2.00, O 2.08, O 2.42", "next_site_eV": 5.01, "neighbours_there_Å": "O 1.80, O 1.81, O 1.99, O 2.51, Si 2.58", "guest_moves_Å": 0.9, "film's_largest_move_Å": 2.4}], "film's_bonds_changed_at_the_end": {"broken": {"Na–O": 34, "Si–O": 1}, "made": {"Na–O": 41, "Si–O": 1}}, "lasting_change_in_the_film_eV": -0.28}}, "cell 2": {"search": "1038 pulls (398 of them drawing together atoms of the film that had lost a bond) and 35 bands met 879 sites and 40 converged saddles, in 74,489 force calls, of which the last 16,007 gained little or nothing. It had gone on from a lower site that was found after it first ended.", "barrier_eV": {"r²SCAN+rVV10": 6.25, "PBEsol": 5.69, "HSE06": 6.39, "DD-PBE0": 6.59}, "r²SCAN": {"lowest_site": {"film's_bonds_changed": {"broken": {"Na–O": 5, "Si–O": 3}, "made": {"Na–O": 4, "Si–O": 1}}, "neighbours_Å": "O 1.73, O 2.17, O 2.20, Si 2.45, Si 2.50, O 2.51, Na 2.97", "guest's_Bader_charge_e": 1.45, "cell's_moment_μB": 0, "highest_filled_level": {"over_the_film's_valence_edge_eV": 2.71, "share_on_the_guest": 0.61}, "film's_strain_energy_eV": 11.84, "atoms_within_3.6_Å_of_the_guest_xyz": "O 1.02 -0.73 1.20; O -1.14 1.61 -0.91; O -2.01 -0.80 -0.43; Si 1.36 1.97 -0.52; Si 1.28 -1.15 -1.81; O -1.20 0.86 2.03; Na -0.72 -2.86 -0.32; Na -3.04 1.08 0.51; Si -1.10 3.13 -0.36; O 0.46 3.32 0.21; O 0.41 -0.68 -3.27; Si -2.77 -1.04 -1.82; O 1.52 2.39 -2.06; Na 2.82 0.26 2.08; O 2.84 2.10 0.29; Si -1.16 0.05 3.39"}, "highest_top": {"distance_from_the_lowest_site_Å": 7.0, "film's_bonds_changed_since_then": {"broken": {"Na–O": 49, "Si–O": 4}, "made": {"Na–O": 48, "Si–O": 6}}, "neighbours_Å": "O 1.90, O 1.95, O 1.97, O 2.05", "guest's_Bader_charge_e": 1.66, "cell's_moment_μB": 0.0, "guest's_Hirshfeld_moment_μB": 0.01, "lowest_empty_level": {"over_the_film's_valence_edge_eV": 2.9, "share_on_the_guest": 0.62}, "film's_strain_energy_eV": 15.0, "atoms_within_3.6_Å_of_the_guest_xyz": "O -0.49 -1.80 -0.34; O -1.51 1.17 0.37; O 1.10 1.54 0.55; O 1.86 -0.78 0.36; Si -2.08 0.65 -1.11; Si 2.45 0.65 0.86; Si -2.09 -2.14 -0.68; O -3.02 -0.74 -0.72; Na 0.58 2.63 -1.79; Na -0.45 2.83 1.76; Na 2.65 0.03 -2.32"}, "hops": [{"top_eV": 5.68, "top_is": "the highest point of a pull or a band, as no saddle converged", "neighbours_at_the_top_Å": "O 1.72, O 1.96, O 1.97, Na 3.06", "next_site_eV": 1.56, "neighbours_there_Å": "O 1.76, O 1.96, O 2.03, O 2.14, Si 2.56", "guest_moves_Å": 1.9, "film's_largest_move_Å": 4.2, "lesser_sites_passed": 4}, {"top_eV": 5.94, "top_is": "the highest point of a pull or a band, as no saddle converged", "neighbours_at_the_top_Å": "O 1.76, O 1.93, O 1.97, Si 2.50", "next_site_eV": 2.22, "neighbours_there_Å": "O 1.76, O 2.02, O 2.12, O 2.24, O 2.35, Si 2.53", "guest_moves_Å": 0.3, "film's_largest_move_Å": 2.5}, {"top_is": "the highest point of a pull or a band, as no saddle converged", "neighbours_at_the_top_Å": "O 1.90, O 1.95, O 1.97, O 2.05", "next_site_eV": 1.7, "neighbours_there_Å": "O 1.85, O 2.11, O 2.11, O 2.25, Na 3.13", "guest_moves_Å": 5.7, "film's_largest_move_Å": 4.5, "lesser_sites_passed": 18}, {"top_eV": 5.74, "top_is": "the highest point of a pull or a band, as no saddle converged", "neighbours_at_the_top_Å": "O 1.71, O 1.88, O 2.00, Si 2.81, Na 3.04", "next_site_eV": 1.1, "neighbours_there_Å": "O 1.72, O 2.02, O 2.17, Si 2.44, Si 2.47", "guest_moves_Å": 1.8, "film's_largest_move_Å": 3.7, "lesser_sites_passed": 9}, {"top_eV": 5.11, "neighbours_at_the_top_Å": "O 1.70, O 2.16, Si 2.36, Si 2.56, O 2.79, Na 3.71", "next_site_eV": 1.01, "neighbours_there_Å": "O 1.72, O 1.93, Si 2.45, Si 2.48", "guest_moves_Å": 2.0, "film's_largest_move_Å": 2.2, "lesser_sites_passed": 1}, {"top_eV": 4.2, "neighbours_at_the_top_Å": "O 1.75, O 1.86, O 2.10, O 2.11, Na 3.05", "next_site_eV": 4.02, "neighbours_there_Å": "O 1.74, O 1.83, O 2.06, O 2.07", "guest_moves_Å": 2.9, "film's_largest_move_Å": 2.6, "lesser_sites_passed": 2}], "film's_bonds_changed_at_the_end": {"broken": {"Na–O": 43, "Si–O": 5}, "made": {"Na–O": 41, "Si–O": 5}}, "lasting_change_in_the_film_eV": 0.54}}}, "doubts": ["Some of these results are doubtful; see the notes after them."], "notes_on_the_results": {"doubts": ["At the highest top in cell 1, in r²SCAN+rVV10 and PBEsol, an electron lies in the film, away from the guest.", "The highest top in cell 1 is the highest point of a pull or a band, as no saddle converged, so it's rough.", "At the highest top in cell 2, in r²SCAN, r²SCAN+rVV10, PBEsol and HSE06, an electron lies in the film, away from the guest.", "The highest top in cell 2 is the highest point of a pull or a band, as no saddle converged, so it's rough.", "In the single step over the highest top in cell 2, one of the film's atoms moves 2.5 Å, and the guest only 0.1 Å. That may be what frees the guest, or a lower chain may avoid it."]}, "run_times": ["further relaxations at one charge, in r²SCAN at the searches' cutoff, in our DFT code, 2 runs (109 atoms): 158 to 168 s each on one H100.", "a stretch of the search for hops, in r²SCAN at the searches' cutoff, in our DFT code, 8 runs (109 atoms): 310 to 3,247 s each on one H100.", "searches for saddles and their ends with a learned potential, and not DFT, 6 runs (109 atoms): 666 to 1,365 s each on one shared H100.", "single points in r²SCAN, with the search for lower states, in our DFT code, 9 runs (108 to 109 atoms): 102 to 2,251 s each on 8 vCPUs (AMD EPYC 9755).", "single points in r²SCAN, then r²SCAN+rVV10, then PBEsol, with the search for lower states, in our DFT code, 5 runs (109 atoms): 258 to 886 s each on 8 vCPUs (AMD EPYC 9755).", "single points in HSE06, then DD-PBE0, with the search for lower states, in our DFT code, 5 runs (109 atoms): 35 to 121 s each on one H100.", "relaxations of the film with the guest taken out, in r²SCAN at the searches' cutoff, in our DFT code, 3 runs (108 atoms): 215 to 745 s each on 4 vCPUs (AMD EPYC, AMD EPYC 9755).", "bands that could complete a lower chain, in r²SCAN at the searches' cutoff, in our DFT code, 2 runs (109 atoms): 38 to 78 s each on one H100."]}